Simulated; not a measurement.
{"formula": "KNa2PSe4", "space_group": "P-42_1c", "property": "spin–orbit splittings at the band edges", "method": {"name": "r²SCAN with spin–orbit coupling", "program": "dft", "known_error": "In our tests on 11 semiconductors with no atom heavier than tellurium, r²SCAN's split-off energies were typically 5% under the measured ones (in Carrier and Wei, arXiv:cond-mat/0403409), while its gaps are usually too narrow, and its spin splittings have had only one test against measurement (Sakano et al., arXiv:1205.3005)."}, "notes": ["The bands, and so the gap, were made self-consistent with spin–orbit coupling, with no atom moved.", "The remaining notes are on the crystal's structure and ground state.", "The gap in r²SCAN+rVV10 is typically 20 to 30% too narrow, by our tests."], "structure": {"cell": {"a": 7.146, "c": 8.029}, "sites": [["K", "2a", 0, 0, 0], ["Na", "4d", 0, 0.5, 0.1004], ["P", "2b", 0, 0, 0.5], ["Se", "8e", 0.1551, 0.2067, 0.3468]], "relaxed_in": "r²SCAN+rVV10", "starting_structure": "a calculated one, made by putting other elements into a structure from the Materials Project or the Crystallography Open Database and relaxing it with the learned potential PET-OMat"}, "values": {"r²SCAN_gap_without_the_coupling_eV": 1.7, "r²SCAN_gap_with_the_coupling_eV": 1.67, "valence_top_at": "Γ", "conduction_bottom_at": "Γ", "valence_split_off_energy_eV": 0.2, "valence_spin_splitting_meV": 4, "valence_spin_splitting_coefficient_α_eV_Å": 0.1, "conduction_spin_splitting_meV": 0, "conduction_spin_splitting_coefficient_α_eV_Å": "under 0.05"}, "ground_state": {"method": "r²SCAN+rVV10", "program": "dft", "energy_above_hull_meV_per_atom": 0, "magnetic_order": "none"}, "notes_on_the_results": {"notes": ["Without the coupling, the valence edge at Γ has three levels within 100 meV. With it, the second pair of levels there lies 87 meV lower than the first, and the third 253 meV lower. That fits one threefold level which the crystal field has split, with a split-off energy of 196 meV, though the levels' orbitals weren't examined.", "Without the coupling, the conduction edge isn't a threefold level that lies clear of the other bands, so it gets no split-off energy.", "Spins at the valence edge: the band's two branches lie 3.7 meV apart. The edge lies 0.018 Å⁻¹ from Γ, where time reversal makes them meet, and under 1 meV higher than the band there. Near Γ they part by 2αk, with a linear coefficient α of 0.10 eV Å across [0 0 1] and next to nothing along it. The spins turn the opposite way to k as k goes round the point, in Dresselhaus's pattern. Their component along any one axis makes up at most 50% of their squared length, with each direction of k weighted by its splitting squared. Rashba's pattern makes up 0% of the spins' squared length, with the same weights.", "Spins at the conduction edge: the band's two branches lie within 1 meV of each other. Near Γ they have no splitting that is linear in k, or one with a coefficient under 0.05 eV Å. The fit gives about 0.021, which is too small to be resolved here."]}, "run_times": {"this_property": ["r²SCAN single point, 2 runs (16 atoms): 22 s (36 k-points) and 27 s (96 k-points) on 4 vCPUs (Intel Xeon).", "r²SCAN single point with band energies, 2 runs (16 atoms, 36 k-points): 16 s (bands at 3 k-points) and 31 s (bands at 24 k-points) on 4 vCPUs (Intel Xeon).", "r²SCAN+SOC single point with band energies (16 atoms, 36 k-points, with a search for the band edges over many further k-points): 46 s on 16 vCPUs (AMD EPYC).", "Together these used 19 vCPU-minutes."]}}